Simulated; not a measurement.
{"formula": "Li3Ir2H9", "space_group": "P6_3/mmc", "property": "refractive index and optical absorption", "method": {"name": "r²SCAN by independent particles, moved to HSE06's gap, without excitons, local fields, phonons or spin–orbit coupling", "program": "dft", "known_error": "In our tests on 54 crystals with direct gaps over 1.2 eV, it missed the refractive index measured below the gap by 3% on average, while Abbe numbers were about a quarter too high, and absorption near the edge was often only half the measured."}, "notes": ["If p, d or f levels of Ir form a band edge, spin–orbit coupling mixes them, which can brighten a weak or forbidden transition, though not one that parity forbids, and can shrink the spread between polarisations.", "If this gap lies between the filled and the empty d levels of Ir, excitations within that shell can absorb light far below it.", "The onsets share the error of HSE06's gap. In our tests on nine compounds of Pd, Pt or Ir without moments, none an oxide, fluoride or chloride, HSE06 missed the measured gap by 0.3 eV on average, either way.", "The remaining notes are on the crystal's structure and ground state.", "The gap in r²SCAN is typically 20 to 30% too narrow, by our tests."], "caution": "Some of these results are doubtful; see the notes after them.", "values": {"refractive_index_at_long_wavelengths": 2.16, "electronic_permittivity": 4.65, "refractive_index_at_589_nm": 2.26, "refractive_index_at_589_nm_by_polarisation": {"across c": 2.17, "along c": 2.42}, "birefringence_at_long_wavelengths": 0.253, "birefringence_at_589_nm": 0.252, "abbe_number": 13, "onset_of_direct_absorption_at_1_per_μm_eV": 3.07, "onset_above_band_gap_eV": 0.14, "onset_of_direct_absorption_at_10_per_μm_eV": 3.25, "direct_absorption_at_589_nm_per_μm": 0, "efficiency_of_an_ideal_solar_cell_0.5_μm_thick_by_direct_absorption_percent": 3.7}, "structure": {"cell": {"a": 4.638, "c": 12.928}, "sites": [["Li", "2b", 0, 0, 0.25], ["Li", "4f", "1/3", "2/3", 0.0684], ["Ir", "4f", "1/3", "2/3", 0.6533], ["H", "6h", 0.4991, 0.9982, 0.25], ["H", "12k", 0.1827, 0.3654, 0.5723]], "relaxed_in": "r²SCAN", "starting_structure": "a calculated one from the Alexandria database"}, "ground_state": {"method": "r²SCAN", "program": "dft", "energy_above_hull_meV_per_atom": 31, "magnetic_order": "none"}, "notes_on_the_results": {"notes": ["Every transition is moved up by 0.89 eV, which makes the least direct gap 2.94 eV, as in HSE06. That is also its band gap.", "The transition across r²SCAN's least direct gap, at M, is forbidden or nearly so: its Kane energy 2|p|²/m is under 0.01 eV. The first transition at that point whose mean Kane energy is 1 eV or more lies 2.36 eV higher.", "Some polarisation reaches 1 per μm at 3.07 eV, and at 3.43 eV all of them do, a spread of 0.36 eV. By axis, it is first reached at 3.07 eV across c and 3.43 eV along c.", "Up to 10 eV, the mean ε₂, smoothed by 0.1 eV, has peaks of 2.4 at 3.8 eV, 4.5 at 5.9 eV and 5.2 at 8.1 eV.", "Sunlight (AM1.5G) offers 2.2 mA/cm² above the band gap of 2.94 eV, of which a film 500 nm thick on a mirror, with no reflection at its front, absorbs 1.5. With only the radiative loss of a perfect absorber with that gap, a film's efficiency would be 3.7%.", "Spin–orbit coupling, which is left out, narrows the least direct gap by 0.09 eV, and may move the onsets by as much."]}, "run_times": {"this_property": ["HSE06 single point with band energies (28 atoms, 50 k-points, bands at 4 k-points): 25 s on 16 vCPUs (Intel Xeon).", "r²SCAN single point with independent-particle optics (28 atoms, 108 k-points, 135 bands, k·p interpolation between the k-points): 96 s on 4 vCPUs (Intel Xeon).", "r²SCAN single point with independent-particle optics (28 atoms, 108 k-points, 1 k-point for the optics, 56 empty bands): 14 s on 4 vCPUs (Intel Xeon).", "Together these used 14 vCPU-minutes."]}}